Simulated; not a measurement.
{"formula": "CaTi2O5", "space_group": "Pbam", "property": "quasiparticle band gap", "method": {"name": "G₀W₀ from r²SCAN with the DFT code's correction for the incomplete basis, without phonons or spin–orbit coupling", "program": "The DFT code, with the basis correction from", "known_error": "In our tests on 28 compounds of Ti, V or Cr, G₀W₀ from r²SCAN with the basis correction and the self-energy's diagonal alone missed 9 measured band gaps by 0.3 eV on average (by 6% in the median) and by 0.9 at worst, and was too wide in 7 and too narrow in 2. It lay from 0.27 eV below to 2.61 eV above the 19 measured optical gaps, which excitons can lower, and differed from them by 32% in the median. Spin–orbit coupling was included in 24 of those tests."}, "notes": ["Excitons absorb light below this gap: by some tens of meV in a covalent semiconductor, by up to several tenths of an eV in an oxide, and by 1 to 4 eV where molecular ions or separate groups, such as NO₂⁻ or VO₄³⁻, hold them.", "Coordinates of k are in the reciprocal axes of the conventional cell."], "values": {"band_gap_eV": 4.46, "gap_type": "indirect, but nearly direct", "valence_top_at": "zone-boundary point k = (0, 0.5, 0)", "conduction_bottom_at": "Γ", "least_direct_gap_eV": 4.52, "least_direct_gap_at": "zone-boundary point k = (0, 0.5, 0)", "numerical_error_eV": 0.25, "quasiparticle_weight_at_valence_top": 0.74, "quasiparticle_weight_at_conduction_bottom": 0.75, "gap_between_the_same_states_in_r²SCAN_eV": 3.1, "gap_between_the_same_states_with_bare_exchange_eV": 15.2}, "structure": {"cell": {"a": 7.559, "b": 8.531, "c": 5.854}, "sites": [["Ca", "4g", 0.1362, 0.3353, 0], ["Ti", "4e", 0, 0, 0.2407], ["Ti", "4h", 0.1152, 0.6424, 0.5], ["O", "4f", 0, 0.5, 0.2871], ["O", "4g", 0.1566, 0.0564, 0], ["O", "4h", 0.1585, 0.0742, 0.5], ["O", "8i", 0.1046, 0.7946, 0.2606]], "relaxed_in": "r²SCAN", "starting_structure": "a guess, made by putting other elements into another crystal's structure, and relaxing or resizing it with learned potentials"}, "ground_state": {"method": "r²SCAN", "program": "dft", "energy_above_hull_meV_per_atom": 0, "band_gap_eV": 3.1, "magnetic_order": "none"}, "notes_on_the_results": {"notes": ["Other k-points, in another valley or along a flat band, lie so near an edge in energy that whether the gap is direct is too close to tell. Taken at face value, the valence band is 0.01 eV lower at the zone-boundary point k = (0.5, 0.5, 0) than at the zone-boundary point k = (0, 0.5, 0), and the conduction band is 0.06 eV higher at the zone-boundary point k = (0, 0.5, 0) than at Γ.", "On 16 k-points, with the screening and the empty bands cut off at 100 eV, G₀W₀'s gap is an unconverged 4.55 eV between the final edge states. Extrapolating the mesh, from 8 and 16 points, changes that by −0.01 eV. The DFT code's own correction for the incomplete basis, taken from two further runs on that finer mesh, one without it and one with it and with the program's own choice of bands and screening cutoff, changes it by −0.08 eV. The numerical error is about ±0.25 eV, mostly from the basis. The basis's share of that error isn't measured for this crystal, but is taken as 40% of the correction, and at least 0.25 eV.", "The compact d levels of Ti converge very slowly with the basis in GW, so where they form a band edge, the gap rests on the DFT code's correction for that basis, and may be off by a few tenths of an eV. Its accuracy isn't established for Ti, where the error may be larger.", "As is usual, this G₀W₀ takes only the self-energy's diagonal, and linearises the quasiparticle equation. The weights Z are from the runs without the basis correction.", "The DFT code gives the quasiparticle levels and their correction for the basis, and our own scripts extrapolate them in k-points and interpolate them onto a denser mesh of k-points."]}, "run_times": {"this_property": ["G₀W₀@r²SCAN quasiparticle energies with their ground state, 2 runs (32 atoms, 985 bands, 100 eV screening cutoff): 35 s (8 k-points) and 80 s (16 k-points) on 16 vCPUs (AMD EPYC).", "r²SCAN single point with band energies (32 atoms, 24 k-points, bands at 2 k-points): 16 s on 4 vCPUs (AMD EPYC).", "G₀W₀@r²SCAN quasiparticle energies without the basis correction, with their ground state (32 atoms, 16 k-points, 985 bands, 100 eV screening cutoff): 2.5 min on 4 vCPUs (Intel Xeon).", "G₀W₀@r²SCAN quasiparticle energies with the basis correction, with their ground state (32 atoms, 16 k-points, 696 bands, 101 eV screening cutoff): 3.1 min on 4 vCPUs (Intel Xeon).", "Together these used 54 vCPU-minutes."]}}